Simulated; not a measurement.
{"formula": "NaLi3SiO4", "space_group": "I4_1/a", "property": "point defect", "of": {"defect": "Si vacancy"}, "method": {"name": "r²SCAN supercell at one k-point, searched from several starting structures in PBEsol, corrected for its size, and set against HSE06's band edges", "program": "VASP 6.6.1, with our DFT code for the band edges and the permittivity, and pydefect 0.10.1 for the correction"}, "notes": ["Charges from +4 to −4 were calculated, in a supercell of 72 atoms whose images lie 9.9 Å apart. There, at one mean-value k-point, away from Γ, VASP relaxed 76 defect structures with PBEsol, and then, with r²SCAN, the best at each charge that the defect held. A relaxation stops, often at its first step in the second functional, once it is predicted to gain under 4 meV more in the first or 8 meV in the second, and that gain is counted. One that runs out of steps may have up to 50 meV left. The size correction (after Kumagai and Oba) uses a static permittivity of 7.4 to 8.1 by axis.", "The remaining notes are on the crystal's structure and ground state.", "The gap in r²SCAN is typically 20 to 30% too narrow, by our tests."], "caution": "Some of these results are doubtful; see the notes after them.", "values": {"host_band_gap_eV": 6.47, "stable_charges": [3, 2, 1, 0, -1, -2, -3, -4], "further_charges_may_be_stable": true, "transition_levels": [{"charges": "+3/+2", "above_valence_band_eV": 0.02, "below_conduction_band_eV": 6.45}, {"charges": "+2/+1", "above_valence_band_eV": 1.42, "below_conduction_band_eV": 5.06}, {"charges": "+1/0", "above_valence_band_eV": 1.93, "below_conduction_band_eV": 4.54}, {"charges": "0/-1", "above_valence_band_eV": 3.09, "below_conduction_band_eV": 3.38}, {"charges": "-1/-2", "above_valence_band_eV": 3.13, "below_conduction_band_eV": 3.34}, {"charges": "-2/-3", "above_valence_band_eV": 3.7, "below_conduction_band_eV": 2.78}, {"charges": "-3/-4", "above_valence_band_eV": 4.54, "below_conduction_band_eV": 1.94}], "formation_energy_with_fermi_level_at_valence_band_top_eV": {"+3": 0.85, "+2": 0.88, "+1": 2.29, "0": 4.23, "-1": 7.32, "-2": 10.45, "-3": 14.14, "-4": 18.68}, "formation_energy_with_fermi_level_in_mid_gap_eV": 3.97, "growth_for_these_energies": {"favours_the_defect": "most", "chemical_potentials_from_elements_at_0_K_eV": {"Si": -9.22}, "in_equilibrium_with": ["O₂ gas at 1000 K and 1 bar", "solid Na₄SiO₄ from the Materials Project", "solid Li₂O from the Materials Project"]}, "opposite_growth": {"chemical_potentials_from_elements_at_0_K_eV": {"Si": 0.0}, "in_equilibrium_with": ["elemental Si"], "adds_to_formation_energy_eV": 9.22}, "unpaired_electrons": {"+3": 1, "+2": 0, "+1": 1, "0": 0, "-1": 1, "-2": 0, "-3": 1, "-4": 0}, "capture_of_a_carrier": {"charge_before": -1, "captures": "electron", "zero_phonon_line_eV": 3.34, "relaxation_energy_eV": 1.82, "mean_phonon_energy_meV": null, "huang_rhys_factor": null, "classical_barrier_to_nonradiative_capture_eV": null, "emission_peak_if_radiative_eV": 1.53, "emission_width_at_300_K_eV": 0.84}}, "structure": {"origin_choice": 2, "cell": {"a": 10.731, "c": 12.571}, "sites": [["Na", "16f", 0.2214, 0.0136, 0.4046], ["Li", "16f", 0.0003, 0.385, 0.3212], ["Li", "16f", 0.0201, 0.092, 0.056], ["Li", "16f", 0.03, 0.0895, 0.5632], ["Si", "16f", 0.0383, 0.0691, 0.8054], ["O", "16f", 0.0397, 0.3982, 0.9138], ["O", "16f", 0.0519, 0.4234, 0.7009], ["O", "16f", 0.0829, 0.4235, 0.1834], ["O", "16f", 0.0951, 0.4138, 0.453]], "relaxed_in": "r²SCAN", "starting_structure": "a measured one from the Crystallography Open Database"}, "ground_state": {"method": "r²SCAN", "program": "our DFT code", "energy_above_hull_meV_per_atom": 0, "magnetic_order": "none"}, "notes_on_the_results": {"notes": ["Aligned by the mean electrostatic potential, HSE06's valence-band top lies 0.82 eV below r²SCAN's, and its conduction-band bottom 0.20 eV above r²SCAN's, whose gap is 5.46 eV with the supercell's settings. Unless it is said below, a deep level stays put while those edges move, so its depth changes by that edge's shift.", "At a charge of −4, one Li atom nearby moves 2.6 Å, into the empty site, and then has 4 O at 1.86 to 2.22 Å. At a charge of −3, with one unpaired electron and 53% of the atoms' spin on one O, one Li atom nearby moves 2.6 Å, into the empty site, and then has 4 O at 1.84 to 2.10 Å. At a charge of −2, one Li atom nearby moves 1.4 Å towards the site, and then has 4 O at 1.81 to 2.20 Å, while 2 other Li atoms move 0.7 to 0.8 Å towards the site, and two O have formed a bond of 1.53 Å. At a charge of −1, with one unpaired electron and 72% of the atoms' spin on one O, its 4 nearest O (at first 1.64 Å away) move by up to 0.5 Å outwards and 0.3 Å inwards, and two O have formed a bond of 1.50 Å. At a charge of 0, one O atom nearby moves 1.3 Å towards the site, and then has 2 O at 1.47 Å.", "At a charge of −1 the defect can capture an electron from the conduction-band bottom, which frees 3.34 eV. The atoms then rearrange, by 11.4 amu^½ Å in mass-weighted distance, and give 1.82 eV to phonons, so the emission peaks at 1.53 eV. Of that relaxation, 0.84 eV is the correction for the cell's size, mostly for the ions' polarisation beyond it. The motion and its forces are only those within the cell. An atom moves by 1.5 Å or more, so that distance is too long if a like site lies nearer. By the forces that set off that motion, the phonons' mean energy is 55 meV, and so the Huang–Rhys factor is 33. That makes the band 0.75 eV wide at half its height in the cold, and 0.84 eV at 300 K. The two states' parabolas cross 0.32 eV up, which is the classical barrier to capture without light. Any error in HSE06's gap passes into these energies. One pair of parabolas doesn't describe so long a move, so the phonons' energy, the Huang–Rhys factor and the barrier can't be trusted. In our tests in GaN, this method's emission peaks were 0.15 to 0.9 eV too low.", "At a charge of +4 at least one starting structure didn't settle, or rearranged the whole cell, and is left out. At a charge of −2 or above, the vacancy's holes can bond the anions around it in many ways. So further starting structures brought those anions together, or moved one towards the empty site. The most promising new structures, if any, were also relaxed in r²SCAN, and count where it finds them clearly lower. A still lower one isn't ruled out. That near the valence-band top, and at so high a charge, (+3/+2) may not lie in the gap at all, given the error of the correction for the cell's size.", "With the Fermi level at the conduction-band bottom, Li on Si's site and a distant vacancy of Li together cost 2.1 eV less, so there this vacancy may turn into such a pair.", "With the Fermi level at the valence-band top, the formation energy is 3.22 eV at a charge of +4. By these runs that charge is never stable, and in a larger cell the defect may not keep it.", "O₂ is taken as no richer than at 1000 K and 1 bar, and all else is at 0 K. With the Fermi level less than 1.80 eV below the conduction-band bottom its energy is below zero, so it would form until it had pushed the Fermi level back.", "The size correction reaches 5.6 eV, so the energy at a charge of +3, −3 and −4 is less sure. The level (+3/+2) lies inside r²SCAN's own valence band, and would leave the gap if it moved with that edge to HSE06's. By this method, the last hole at a charge of +3 is bound hardly more deeply, if at all, than one that traps itself in the perfect crystal, which gains 0.95 eV with its self-interaction avoided. So it may belong or pass to the host, and that charge may not be stable. The charge −1 is stable by only 0.02 eV, which is within this method's error, so it may not be stable at all. Its structure at a charge of +3, +2 and +1 isn't described here, and may differ by bonds that are broken or made. At a charge of −4 and −3 it has in effect become Li on Si's site beside a vacancy of Li. No barrier to that change was calculated, so a plain vacancy may persist, with other levels. Only the nearest neighbours are listed, so longer bonds may be left out. HSE06 often makes so wide a gap too narrow, by a few tenths of an eV or, in the widest, by over 2 eV, so levels may lie further from one edge or both than is given, and one just inside the true gap may be missed. The edges' error also passes into the formation energies of charged states, and of those with a shallow or localised carrier."], "on_the_method": {"known_error": "This sort of defect wasn't checked systematically, but donors' levels deeper than 0.1 eV were 0.4 eV from measured ones on average, and anion vacancies' 0.6 eV; formation energies were 0.5 eV off for Schottky and Frenkel pairs, nearly all in halides, and a like calculation of neutral oxygen vacancies was 0.8 eV off."}}, "run_times": {"this_property": ["Our DFT code, r²SCAN single point (72 atoms, 16 k-points): 7 s on 16 vCPUs (AMD EPYC).", "Our DFT code, HSE06 single point with band energies (72 atoms, 2×2×2 k-mesh, bands at 2 k-points): 4.9 min on 16 vCPUs (AMD EPYC).", "Our DFT code, r²SCAN single point with band energies (72 atoms, 3×3×3 k-mesh, bands at 4 k-points): 11 s on 16 vCPUs (AMD EPYC).", "Our DFT code, r²SCAN DFPT Γ-point phonons, permittivity and Born charges with their ground state (72 atoms, 16 k-points, further k-points of its own for the field's response): 4.5 min on 16 vCPUs (AMD EPYC).", "pydefect, finite-size charge corrections, 73 runs: 2 to 4 s each on 4 vCPUs, summing to 2.6 min.", "Its runs, timed or not, include those on the perfect crystal, and any on an element, but not those behind its hull of competing phases."]}}